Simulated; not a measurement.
{"formula": "Sr2Al2GeO7", "space_group": "P2_1", "property": "Seebeck coefficient against doping and temperature", "of": {"carriers": "electrons"}, "method": {"name": "Boltzmann equation at a constant relaxation time, on HSE06's bands with spin–orbit coupling, as our own script fitted them to its levels and r²SCAN's", "program": "The DFT code and BoltzTraP2 26.3.1", "known_error": "In our only tests with gaps over 1 eV in r²SCAN, on three oxides and TiCoSb, whose gaps reach 2.2 eV, it fell short of all 14 measured coefficients, typically by a third."}, "notes": ["BoltzTraP2 interpolated the bands from 122 k-points that symmetry leaves distinct, and misses further points near the edges by about 2 meV.", "Each mass is that of one parabolic band with as many electrons and the same conductivity or Seebeck coefficient.", "The values without an axis are for grains of all orientations side by side. In so low a symmetry the axes are the conductivity's principal ones, which are found anew at each doping and temperature.", "While one sign of carrier conducts, the coefficient depends on how the relaxation time changes with energy, and not on its length. The second set of values has scattering in proportion to the density of states, which in doped crystals missed measurements by more, nearly always falling short, and sometimes had the wrong sign.", "The highest power factor is sought among the dopings of 10¹⁷ to 10²¹ per cm³ that give the coefficient the carriers' own sign, and leave the Fermi level within 0.5 eV of the gap.", "Doping only moves the Fermi level in the static crystal's bands, which is crude at 10²¹ per cm³. Phonon drag and polarons are left out, and whether the crystal can be so doped or so heated isn't calculated.", "The remaining notes are on the crystal's structure and ground state.", "The gap in r²SCAN is typically 20 to 30% too narrow, by our tests."], "caution": "Some of these results are doubtful; see the notes after them.", "structure": {"cell": {"a": 5.337, "b": 7.921, "c": 7.93, "beta": 90.72}, "sites": [["Sr", "2a", 0.0058, 0, 0.3988], ["Sr", "2a", 0.0176, 0.3219, 0.0749], ["Al", "2a", 0.4681, 0.5225, 0.8949], ["Al", "2a", 0.4991, 0.6673, 0.25], ["Ge", "2a", 0.4644, 0.8097, 0.6082], ["O", "2a", 0.2101, 0.0236, 0.111], ["O", "2a", 0.2135, 0.3069, 0.3924], ["O", "2a", 0.3114, 0.7452, 0.4184], ["O", "2a", 0.3182, 0.335, 0.8236], ["O", "2a", 0.3187, 0.0051, 0.6519], ["O", "2a", 0.3237, 0.5744, 0.0874], ["O", "2a", 0.3295, 0.6747, 0.7572]], "relaxed_in": "r²SCAN", "starting_structure": "a guess, made by putting other elements into another crystal's structure, and relaxing or resizing it with learned potentials"}, "values": {"net_doping_per_cm3": [1e+18, 1e+19, 1e+20, 1e+21], "seebeck_coefficient_microvolt_per_K": {"300 K": [-386, -197, -61, null], "600 K": [-476, -282, -113, null], "900 K": [-531, -334, -154, null]}, "seebeck_coefficient_with_scattering_by_density_of_states_microvolt_per_K": {"300 K": [-337, -155, -38, null], "600 K": [-427, -234, -77, null], "900 K": [-480, -284, -111, null]}, "seebeck_coefficient_by_axis_microvolt_per_K": {"best conducting": {"300 K": [-386, -197, -61, null], "600 K": [-477, -282, -114, null], "900 K": [-532, -336, -156, null]}, "second": {"300 K": [-386, -197, -61, null], "600 K": [-476, -282, -112, null], "900 K": [-530, -333, -152, null]}, "third": {"300 K": [-386, -197, -61, null], "600 K": [-476, -282, -112, null], "900 K": [-530, -334, -152, null]}}, "conductivity_over_relaxation_time_1e18_per_ohm_m_s": {"300 K": [0.064, 0.63, 6.0, null], "600 K": [0.062, 0.61, 5.9, null], "900 K": [0.06, 0.6, 5.8, null]}, "conductivity_over_relaxation_time_by_axis_1e18_per_ohm_m_s": {"best conducting": {"300 K": [0.065, 0.65, 6.1, null], "600 K": [0.063, 0.63, 6.0, null], "900 K": [0.061, 0.61, 5.9, null]}, "second": {"300 K": [0.064, 0.64, 6.0, null], "600 K": [0.062, 0.62, 5.9, null], "900 K": [0.06, 0.6, 5.8, null]}, "third": {"300 K": [0.062, 0.61, 5.8, null], "600 K": [0.06, 0.6, 5.7, null], "900 K": [0.058, 0.58, 5.6, null]}}, "fermi_level_above_the_conduction_band_bottom_eV": {"300 K": [-0.05, 0.02, 0.17, null], "600 K": [-0.16, -0.03, 0.16, null], "900 K": [-0.28, -0.1, 0.14, null]}, "conductivity_mass_in_electron_masses": {"300 K": [0.44, 0.45, 0.47, null], "600 K": [0.46, 0.46, 0.48, null], "900 K": [0.47, 0.47, 0.49, null]}, "seebeck_mass_in_electron_masses": {"300 K": [0.43, 0.43, 0.45, null], "600 K": [0.44, 0.44, 0.45, null], "900 K": [0.44, 0.45, 0.45, null]}, "highest_power_factor_over_relaxation_time_1e10_W_per_m_K2_s": {"300 K": 2.7, "600 K": 7.6, "900 K": 14}, "doping_at_that_power_factor_per_cm3": {"300 K": 3e+19, "600 K": 7e+19, "900 K": 1e+20}, "seebeck_coefficient_at_that_power_factor_microvolt_per_K": {"300 K": -131, "600 K": -132, "900 K": -133}, "gap_of_these_bands_eV": 5.37}, "ground_state": {"method": "r²SCAN", "program": "dft", "energy_above_hull_meV_per_atom": 0, "magnetic_order": "none"}, "notes_on_the_results": {"notes": ["The bands are r²SCAN's, corrected by a fit to HSE06's own levels at 36 k-points. Near the edges the fit misses a point that is left out of it by about 1 meV, on average.", "The bands have a gap of 5.37 eV, against a gap of 4.32 eV in r²SCAN with spin–orbit coupling.", "Within 0.3 eV of their bottom, the conduction bands have minima at Γ (one valley).", "A null Seebeck coefficient at one doping is where the Fermi level would lie over 0.5 eV beyond the gap, which wasn't calculated."]}, "run_times": {"this_property": ["r²SCAN+SOC single point with band energies, 4 runs (24 atoms, 24 k-points): from 31 s (bands at 6 k-points) to 2.6 min (bands at 82 k-points) on 16 vCPUs (Intel Xeon), summing to 5.2 min.", "Gaussian-process model of a hybrid's correction to the bands, 3 runs: 1 to 2 s each on 4 vCPUs (AMD EPYC), summing to 4 s.", "HSE06+SOC single point with band energies, 3 runs (24 atoms, 12 k-points, light settings): from 2.8 min (bands at 9 k-points) to 5.5 min (bands at 12 k-points) on 32 vCPUs (Intel Xeon), summing to 11 min.", "BoltzTraP2, band interpolation and Boltzmann transport (24 atoms, 28 bands, 122 irreducible k-points): 8 s on 4 vCPUs (AMD EPYC).", "BoltzTraP2, band interpolation and search for valleys (24 atoms, 28 bands, 122 irreducible k-points): 2 s on 4 vCPUs (AMD EPYC).", "Together these used 7.4 vCPU-hours."]}}